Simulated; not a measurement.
{"formula": "FeGe", "space_group": "P6/mmm", "property": "phonon-limited electrical resistivity", "method": {"name": "An attempt at harmonic phonons and their coupling to each spin's electrons by linear response in PBEsol, without spin–orbit coupling, and then at the Boltzmann equation with the spins held as they came out, whose result our own script scales to the converged plasma energies", "program": "dft"}, "notes": ["Magnons and disorder of the spins are left out. They add to the resistivity and mix the two spins' currents, the more so the nearer the ordering temperature is, which isn't calculated here.", "These numbers are for spins that are held in order, which can itself make directions differ. If the real crystal orders only below 300 K, or not at all, then at 300 K its current isn't polarised, and any disordered moments may scatter more than the phonons do.", "It's in PBEsol since the DFT code's linear response in r²SCAN doesn't take magnets.", "The remaining notes are on the crystal's structure and ground state.", "r²SCAN puts the magnetic metals Cr, Fe and Co too low in energy beside many of their compounds, so one that has been made can seem unstable, most of all where that element is among its competing phases.", "r²SCAN can give a metal moments that are too large, or that the real one lacks, and can choose the wrong order."], "caution": "Some of these results are doubtful; see the notes after them.", "structure": {"cell": {"a": 4.986, "c": 4.087}, "sites": [["Fe", "3f", 0.5, 0, 0], ["Ge", "1a", 0, 0, 0], ["Ge", "2d", "1/3", "2/3", 0.5]], "relaxed_in": "r²SCAN", "starting_structure": "a calculated one from the Materials Project"}, "values": {"resistivity_300K_microohm_cm": null}, "measured": ["The measured Néel temperature is 410.3 K, by neutron diffraction, on a single crystal (Teng et al., arXiv:2203.11467, 2022).", "The measured resistivity is 150 μΩ cm, in the basal plane, at 300 K, by a four- or six-probe measurement, on a single crystal (Teng et al., arXiv:2203.11467, 2022).", "A measured resistivity includes scattering by defects, and in a magnet by spins."], "ground_state": {"method": "r²SCAN", "program": "dft", "energy_above_hull_meV_per_atom": 58, "magnetic_order": "antiferromagnetic", "kind_of_order_is_decided_in_this_method": false}, "notes_on_the_results": {"notes": ["No value is given. PBEsol loses or turns 40% of its moments, so the response would be of another state than the ground state's. Either state may be the real one.", "The run's numbers follow all the same. They may be far off.", "The DFT code relaxed the crystal again in PBEsol, starting from the ground state's magnetic order, where its volume is 5.9% smaller. The moments within its atoms' spheres are 41% below the ground state's. Linear response gave its harmonic phonons and their coupling to each spin's electrons, on a mesh that stands for a supercell 15 Å wide.", "With the spins held as they came out, the Boltzmann equation gives a perfect crystal 62.5 μΩ cm from phonons at 300 K, as the inverse of its mean conductivity. It is 107 in the plane of a and b, and 34.2 along c. The mean free path, weighted by the current, is 2.31 nm. That is so short that a real crystal's resistivity would begin to saturate.", "Carriers, in PBEsol: those of each spin have a plasma energy of 2.37 eV and 0.37 states per eV per atom, with λ = 0.68 and λ_tr = 0.67. λ_tr counts each collision by how much it turns the current.", "The two spins conduct alike along every direction, so the current isn't polarised.", "By Drude's formula, the resistivity is scaled from the plasma energies on the Fermi surface's mesh to the converged ones. On half as many points along each axis of that mesh, it differs by up to 7%. For any spin that carries much of the current, the full mesh's density of states is within 3% of the converged one. The phonons' own mesh wasn't refined. At q = (0.5, 0, 0) and q = (0.5, 0, 0.25) in the reciprocal axes of the cell that is given, where a distortion would double the magnetic cell, the phonons are merely interpolated, so an instability there could be missed.", "The remaining notes are on the crystal's structure and ground state.", "The magnetic order is undecided, since the lowest states are too close to rank with confidence."], "on_the_method": {"known_error": "It leaves out magnons and disorder of the spins, and in our tests it gave 0.24 to 0.79 times the measured resistivities of seven magnets that are ordered at 300 K, and Fe's current a polarisation of 21%, against 77% measured in a film (arXiv:2412.20531). Those runs had passed the checks that this one failed."}}, "run_times": {"this_property": ["PBEsol single point, 2 runs (12 atoms, spin-polarised): 5 s (75 k-points) and 13 s (700 k-points) on 4 vCPUs (AMD EPYC).", "PBEsol relaxation (12 atoms, 320 k-points, spin-polarised, 5 steps): 10 s on 16 vCPUs (AMD EPYC).", "PBEsol DFPT electron–phonon coupling with its ground state and Boltzmann resistivity (12 atoms, 144 k-points, 18-point q-mesh, 3,888-point fine k- and q-mesh, spin-polarised): 77 min on 60 vCPUs (Intel Xeon).", "Together these used 77 vCPU-hours."]}}